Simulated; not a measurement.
{"formula": "Mg3Te2Se", "space_group": "Cc", "property": "phonon spectrum", "method": {"name": "harmonic phonons by finite displacements in r²SCAN+rVV10", "program": "The DFT code for the forces and phonopy 4.13 for the dynamical matrices, with our own scripts for the force constants, their interpolation and the sums", "known_error": "In our tests of r²SCAN on insulators without moments, the highest optical frequency at Γ, without any longitudinal shift, was typically 1.3% from the measured one (91 crystals) and the entropy at 298 K 1.2% (62), with nine in ten within about 6 and 4%, but one soft polar mode was 30% too low. Those tests had phonopy's usual interpolation, and not this one, which hasn't been tested against measurement. It's least sure for the softest sound waves, which it can make too stiff or too soft, and so for the displacements, above all in layers, chains or molecules."}, "notes": ["The force constants are from frozen waves at 6 distinct wavevectors, on a superlattice that is at least 15 Å across.", "The LO–TO splitting is from Born charges and ε∞ found by perturbation theory with r²SCAN.", "The optical frequencies at Γ are without the shift of the longitudinal modes.", "The sums over the modes are given whether or not the crystal survives to each temperature, and leave out anharmonicity and thermal expansion.", "An instability between the calculated wavevectors could be missed, as could a weak one to a uniform strain.", "The Debye temperature is that of a Debye spectrum with the same mean frequency, and can lie far from the usual one, which rests on the sound waves.", "Wavevectors q are in the reciprocal axes of the conventional cell. After ≡ comes the shortest equivalent one.", "The values leave out spin–orbit coupling.", "The remaining notes are on the crystal's structure and ground state.", "The gap in r²SCAN+rVV10 is typically 20 to 30% too narrow, by our tests.", "With spin–orbit coupling a gap in r²SCAN+rVV10 is usually too narrow, so it needn't be nearer the real one than the gap without."], "structure": {"cell": {"a": 7.672, "b": 13.301, "c": 7.658, "beta": 109.33}, "sites": [["Mg", "4a", 0, 0.0735, 0], ["Mg", "4a", 0.0055, 0.239, 0.5225], ["Mg", "4a", 0.0302, 0.416, 0.023], ["Te", "4a", 0.3851, 0.0843, 0.1393], ["Te", "4a", 0.3874, 0.254, 0.6392], ["Se", "4a", 0.3868, 0.4202, 0.1406]], "relaxed_in": "r²SCAN+rVV10", "starting_structure": "a calculated one from the Alexandria database"}, "values": {"has_imaginary_modes": false, "highest_frequency_cm-1": 311, "optical_frequencies_at_gamma_cm-1": [43, 44, 56, 60, 66, 70, 84, 85, 89, 93, 126, 129, 132, 134, 145, 234, 234, 240, 241, 242, 244, 245, 249, 251, 259, 262, 264, 265, 266, 268, 277, 285, 293], "highest_longitudinal_frequency_at_gamma_cm-1": 311, "frequencies_at_zone_boundary_cm-1": {"q = (0, 0, 1/2)": [34, 34, 35, 35, 58, 58, 66, 66, 86, 86, 89, 89, 98, 98, 128, 128, 136, 136, 237, 237, 238, 238, 243, 243, 247, 247, 257, 257, 262, 262, 269, 269, 282, 282, 300, 300], "q = (1, 0, 0) ≡ (0, 1, 0)": [35, 36, 44, 46, 56, 57, 62, 62, 65, 70, 84, 87, 91, 97, 128, 131, 139, 147, 231, 233, 240, 240, 243, 245, 248, 251, 255, 256, 263, 264, 267, 274, 285, 296, 300, 304], "q = (1/2, 1/2, 0)": [38, 44, 52, 54, 57, 60, 64, 67, 76, 79, 84, 86, 90, 104, 123, 127, 131, 139, 233, 237, 239, 241, 242, 243, 245, 248, 255, 258, 263, 264, 271, 272, 280, 292, 297, 302], "q = (1/2, 1/2, 1/2)": [43, 43, 49, 50, 54, 55, 60, 62, 64, 68, 76, 78, 103, 109, 119, 125, 140, 142, 231, 235, 238, 240, 241, 243, 245, 247, 255, 259, 260, 263, 279, 281, 288, 291, 302, 305], "q = (1, 0, 1/2) ≡ (0, 1, 1/2)": [50, 50, 54, 54, 60, 60, 65, 65, 68, 68, 80, 80, 108, 108, 121, 121, 130, 130, 233, 233, 239, 239, 242, 242, 246, 246, 259, 259, 261, 261, 276, 276, 289, 289, 301, 301]}, "dispersion_cm-1": {"(ζ, 0, 0)": {"ζ = 0": [0, 0, 0, 43, 44, 56, 60, 66, 70, 84, 85, 89, 93, 126, 129, 132, 134, 145, 234, 235, 240, 242, 244, 245, 246, 249, 254, 262, 262, 264, 266, 266, 277, 284, 293, 311], "ζ = 1/2*": [33, 35, 53, 54, 58, 62, 63, 65, 68, 79, 89, 89, 93, 115, 115, 126, 132, 140, 234, 235, 240, 240, 243, 243, 245, 248, 256, 258, 262, 262, 269, 273, 283, 293, 295, 300], "ζ = 1": [35, 36, 44, 46, 56, 57, 62, 62, 65, 70, 84, 87, 91, 97, 128, 131, 139, 147, 231, 233, 240, 240, 243, 245, 248, 251, 255, 256, 263, 264, 267, 274, 285, 296, 300, 304]}, "(0, ζ, 0)": {"ζ = 0": [0, 0, 0, 43, 44, 56, 60, 66, 70, 84, 85, 89, 93, 126, 129, 132, 134, 145, 234, 234, 240, 241, 242, 245, 249, 251, 254, 259, 262, 265, 265, 268, 277, 285, 293, 311], "ζ = 1/2*": [19, 32, 47, 48, 52, 54, 62, 63, 65, 75, 79, 82, 87, 118, 130, 132, 136, 146, 231, 235, 240, 241, 243, 245, 248, 251, 254, 258, 263, 265, 268, 275, 276, 291, 296, 306], "ζ = 1": [35, 36, 44, 46, 56, 57, 62, 62, 65, 70, 84, 87, 91, 97, 128, 131, 139, 147, 231, 233, 240, 240, 243, 245, 248, 251, 255, 256, 263, 264, 267, 274, 285, 296, 300, 304]}, "(0, 0, ζ)": {"ζ = 0": [0, 0, 0, 43, 44, 56, 60, 66, 70, 84, 85, 89, 93, 126, 129, 132, 134, 145, 234, 234, 240, 241, 244, 245, 246, 249, 254, 262, 263, 264, 266, 268, 277, 284, 293, 310], "ζ = 1/4*": [19, 20, 42, 42, 49, 58, 59, 68, 69, 85, 86, 89, 91, 122, 129, 131, 135, 139, 235, 235, 240, 240, 243, 244, 247, 248, 256, 259, 261, 264, 268, 269, 279, 284, 295, 307], "ζ = 1/2": [34, 34, 35, 35, 58, 58, 66, 66, 86, 86, 89, 89, 98, 98, 128, 128, 136, 136, 237, 237, 238, 238, 243, 243, 247, 247, 257, 257, 262, 262, 269, 269, 282, 282, 300, 300]}}, "density_of_states": {"bin_width_cm-1": 20, "percent_of_modes": [0, 3, 13, 13, 6, 3, 10, 1, 0, 0, 0, 9, 19, 11, 8, 3]}, "mean_frequency_cm-1": 171, "mean_frequency_by_element_cm-1": {"Mg": 234, "Te": 95, "Se": 131}, "debye_temperature_of_the_mean_frequency_K": 327, "widest_gap_cm-1": 84, "branch_groups": [{"branches": 18, "range_cm-1": [0, 147], "kinetic_energy_percent": {"Te": 59, "Se": 27, "Mg": 14}}, {"branches": 18, "range_cm-1": [231, 311], "kinetic_energy_percent": {"Mg": 86}}], "zero_point_energy_meV_per_atom": 31.7, "vibrational_free_energy_meV_per_atom": {"50 K": 31, "100 K": 26, "200 K": 4, "298 K": -28, "600 K": -170, "1000 K": -416}, "vibrational_entropy_J_per_K_mol_atoms": {"50 K": 5.8, "100 K": 14.0, "200 K": 26.9, "298 K": 35.9, "600 K": 52.7, "1000 K": 65.3}, "isochoric_heat_capacity_J_per_K_mol_atoms": {"50 K": 8.6, "100 K": 15.4, "200 K": 21.5, "298 K": 23.2, "600 K": 24.5, "1000 K": 24.8}, "isochoric_specific_heat_at_298_K_J_per_g_K": 0.342, "mean_on_site_force_constant_N_per_m": {"Mg": 86, "Te": 97, "Se": 104}, "rms_displacement_along_one_axis_at_298_K_Å": {"Mg": 0.134, "Te": 0.125, "Se": 0.12}, "rms_displacement_along_one_axis_at_0_K_Å": {"Mg": 0.063, "Te": 0.044, "Se": 0.047}, "rms_displacement_by_axis_at_298_K_Å": {"Mg": {"a": 0.134, "b": 0.133, "c": 0.135}, "Te": {"a": 0.125, "b": 0.124, "c": 0.127}, "Se": {"a": 0.12, "b": 0.119, "c": 0.119}}}, "ground_state": {"method": "r²SCAN+rVV10", "program": "dft", "energy_above_hull_meV_per_atom": 18, "magnetic_order": "none"}, "notes_on_the_results": {"notes": ["For the interpolation, each force constant, apart from the dipoles' part, which is summed by Ewald's method, is shared among its pair's periodic images, with weights that fall as the seventh power of their distance, and the shares are then adjusted to meet Born and Huang's conditions of rotational invariance and zero stress. That leaves the modes at the superlattice's own wavevectors as they were calculated.", "The zone's boundary is listed only where a wave doubles the cell. The softest mode there has 66% of its kinetic energy on Te, 17% on Mg and 16% on Se.", "The dispersion's lines are in the reciprocal axes of the conventional cell, and run from Γ up to the wave that doubles the primitive cell. A point with * is interpolated, which is least sure for the lowest branches, and can make a real mode imaginary, or an imaginary one real. At ζ = 0 the longitudinal modes have their shift for that direction."]}, "run_times": {"this_property": ["r²SCAN+rVV10 single point (12 atoms, 48 k-points): 56 s on 4 vCPUs (AMD EPYC).", "r²SCAN+rVV10 single point, 162 runs: from 8 s (12 atoms, 48 k-points) to 44 s (24 atoms, 24 k-points) on 16 vCPUs, summing to 59 min.", "r²SCAN DFPT permittivity and Born charges with their ground state (12 atoms, 36 k-points, further k-points of its own for the field's response): 5.5 min on 4 vCPUs (Intel Xeon Platinum 8488C).", "phonopy, phonon spectrum and thermal properties from given force constants (12 atoms): 4 s on 4 vCPUs (AMD EPYC).", "phonopy, phonon spectrum and thermal properties from given force constants (12 atoms): 23 s on 1 vCPU (Intel Xeon).", "phonopy, phonon density of states from given force constants (12 atoms): 8 s on 1 vCPU (Intel Xeon).", "phonopy, phonon dispersion from given force constants (12 atoms): 1 s on 1 vCPU (Intel Xeon).", "Together these used 16 vCPU-hours."]}}